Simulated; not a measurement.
{"formula": "Y3RhPt2Sn3", "space_group": "P-62m", "property": "Mössbauer parameters", "of": {"nucleus": "119Sn"}, "method": {"name": "r²SCAN", "program": "dft", "known_error": "In our tests its isomer shifts missed 27 measured ones by 0.12 mm/s on average, and its splittings were typically a quarter off, and too large for tin(II)."}, "notes": ["The parameters are for atoms at rest. Velocities are for the γ ray of 23.87 keV. The splitting has the sign of eQVzz, for the excited level's tabulated quadrupole moment Q of −132 mb (Stone, IAEA, INDC(NDS)-0833, 2021).", "The isomer shift is against CaSnO₃ or SnO₂, from the density at the nucleus by a straight line that is fitted to the measured shifts of 27 sites. How well it ranks similar crystals hasn't been tested.", "Spin–orbit coupling is left out, which can move the gradients at and beside Pt and Sn. In our tests it moved some heavy elements' by next to nothing, and Bi's in Bi₂Se₃ by over half."], "structure": {"cell": {"a": 7.533, "c": 3.912}, "sites": [["Y", "3f", 0.4062, 0, 0], ["Rh", "1a", 0, 0, 0], ["Pt", "2d", "1/3", "2/3", 0.5], ["Sn", "3g", 0.7445, 0, 0.5]], "relaxed_in": "r²SCAN", "starting_structure": "a calculated one from the Open Quantum Materials Database"}, "values": {"sites": {"Sn": {"isomer_shift_mm_per_s": 1.64, "quadrupole_splitting_mm_per_s": -0.38, "Vzz_1e21_V_per_m2": 4.55, "asymmetry": 0.3, "Vzz_axis": "at right angles to c"}}}, "ground_state": {"method": "r²SCAN", "program": "dft", "energy_above_hull_meV_per_atom": 0, "magnetic_order": "none"}, "notes_on_the_results": {"notes": ["At Sn, a coarser mesh of k-points changes the quadrupole splitting by 0.03 mm/s.", "By Löwdin's projections, Sn's valence shell holds 1.34 s and 2.97 p electrons, of which the p orbital along the axis of Vzz holds 0.92 electrons, and the two across it 1.02 each on average. These counts move charge from anions to cations, so they compare only between sites with like neighbours, and to about 0.03 electron. In our tests an imbalance of under 0.2 electron followed the gradient poorly. In a few test crystals an s electron was worth about +3.6 mm/s of shift, and a p electron −0.4."]}, "run_times": {"this_property": ["r²SCAN single point with electric field gradients (9 atoms, 2,541 k-points): 20 s on 16 vCPUs (AMD EPYC).", "r²SCAN single point with electric field gradients (9 atoms, 1,296 k-points): 45 s on 4 vCPUs (AMD EPYC).", "r²SCAN single point (9 atoms, 637 k-points): 31 s on 4 vCPUs (AMD EPYC).", "Together these used 10 vCPU-minutes."]}}